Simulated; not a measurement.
{"series": "Capture at the (+2/+1) level of H_i in β-Si₃N₄, alone and with a neighbouring defect", "what_changes": "the neighbour", "about": "These values are gathered from the members' own records, and the series may have further members that aren't given here. A pair of members is compared in the methods that have both. The methods disagree on it if two put it in opposite orders, each by more than any stated margin, and it's otherwise too close to tell if one is within that margin. Signs are counted likewise. A percentage is null where the mean size is within the margin. Agreement between methods doesn't show that they're right.", "quantities": [{"quantity": "the level above the valence band, in eV", "methods_and_checks": ["DFT, in supercells of 120 to 224 sites, with the screened hybrid HSE06, r²SCAN with 1/ε∞ of exact exchange (DD-r²SCAN), the middle-range hybrid HISS and plain r²SCAN. Each has its own band edges and its own curves, along the line between the two charges' minima. A small v is a vacancy. HSE06's levels passed their lab check, missing 55 measured ones, mostly in Si, Ge and GaN, by 0.13 eV on average (10% of the gap), while HISS's and r²SCAN's failed it. HSE06's differences within a host missed by 0.14 eV, nearly their own mean size, its only three in oxides were about 0.4 eV too shallow, and no gate oxide or silicon nitride was checked."], "members": [{"member": "v_N–H_i", "note": "It lies on site 1 of N's 2 kinds (3 Si at a mean 1.73 Å in the crystal). +1 is never the stable charge. Its own record has further notes.", "HSE06": 2.28, "DD-r²SCAN": 2.81, "r²SCAN": 1.61}, {"member": "H_i–H_i", "note": "+1 is never the stable charge. Its own record has further notes."}, {"member": "O_N–H_i", "note": "It lies on site 1 of N's 2 kinds (3 Si at a mean 1.73 Å in the crystal). +1 is never the stable charge. Its own record has further notes."}]}, {"quantity": "the mean of the two charges' relaxation energies, in eV"}, {"quantity": "the classical barrier to capturing an electron, in eV, where the level is in the gap and the curves give one under 2.5", "methods_and_checks": ["DFT, in supercells of 120 to 224 sites, with the screened hybrid HSE06, r²SCAN with 1/ε∞ of exact exchange (DD-r²SCAN), the middle-range hybrid HISS and plain r²SCAN. Each has its own band edges and its own curves, along the line between the two charges' minima. A small v is a vacancy. These missed their lab check: half of 16 in HSE06 were 0.12 to 2.3 eV where the measured activation energy is under 0.09, so a high one doesn't show that the real capture is slow."], "members": [{"member": "v_N–H_i", "note": "It lies on site 1 of N's 2 kinds (3 Si at a mean 1.73 Å in the crystal). +1 is never the stable charge. Its own record has further notes. HSE06's is not found, as the level stops moving."}, {"member": "H_i–H_i", "note": "+1 is never the stable charge. Its own record has further notes. HSE06's, HISS's and r²SCAN's rest on an extended curve."}, {"member": "O_N–H_i", "note": "It lies on site 1 of N's 2 kinds (3 Si at a mean 1.73 Å in the crystal). +1 is never the stable charge. Its own record has further notes. HSE06's, HISS's and r²SCAN's rest on an extended curve."}]}, {"quantity": "the classical barrier to capturing a hole, in eV, where the level is in the gap and the curves give one under 2.5", "methods_and_checks": ["DFT, in supercells of 120 to 224 sites, with the screened hybrid HSE06, r²SCAN with 1/ε∞ of exact exchange (DD-r²SCAN), the middle-range hybrid HISS and plain r²SCAN. Each has its own band edges and its own curves, along the line between the two charges' minima. A small v is a vacancy. These missed their lab check: half of 16 in HSE06 were 0.12 to 2.3 eV where the measured activation energy is under 0.09, so a high one doesn't show that the real capture is slow."], "members": [{"member": "v_N–H_i", "note": "It lies on site 1 of N's 2 kinds (3 Si at a mean 1.73 Å in the crystal). +1 is never the stable charge. Its own record has further notes.", "r²SCAN": 0.0}, {"member": "H_i–H_i", "note": "+1 is never the stable charge. Its own record has further notes."}, {"member": "O_N–H_i", "note": "It lies on site 1 of N's 2 kinds (3 Si at a mean 1.73 Å in the crystal). +1 is never the stable charge. Its own record has further notes."}]}]}